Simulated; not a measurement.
{"formula": "MoMnInC", "space_group": "P-3m1", "property": "orbital make-up of the electronic states", "method": {"name": "r²SCAN, with Löwdin's projections of the states", "program": "our DFT code", "known_error": "In our tests on 61 crystals, our DFT code and VASP agreed within 0.05 eV on a centre and 1 point on a share nine times in ten, but another choice of orbitals often changes a share by 10 to 60% of itself, and typically moves a centre by 0.1 eV, or by 0.3 for an early metal's d and 0.7 for a metal's p."}, "notes": ["Our DFT code projects the states on free atoms' orbitals, made orthogonal by Löwdin's method, and our own script averages over energy, so counts and shares are approximate.", "A shell's centre is the mean energy of the middle 80% of its filled states, over all its element's atoms, and its marks are the means around their 10% and 90% points. Its count includes its share of the bonds, so a formally empty shell has one too.", "Energies are from the Fermi level, and states are counted down to −12 eV, or −17 for Mo 4d, In 5s, In 5p and C 2p. A shell may have gaps between its marks, so its centre is a mean and needn't be a level. Weight in a distant band can pull a mark far out, and the centre too.", "Densities of states are of both spins, and are converged to about 5%, except beside narrow peaks and in dips. Those at the Fermi level are averaged over about 0.1 eV, so beside a steep edge they take in its tail.", "The rest of the states lies in shells that aren't named, such as most elements' outer s, or in no orbital, as between the atoms. Most metals' empty p shells aren't projected on, so their neighbours' counts and shares take in part of that weight.", "These states are calculated without spin–orbit coupling, which would split In 5p.", "The remaining notes are on the crystal's structure and ground state.", "r²SCAN can give a metal moments that are too large, or that the real one lacks, and can choose the wrong order."], "caution": "The crystal's structure or ground state is in some doubt; see the notes after the results.", "structure": {"cell": {"a": 3.066, "c": 13.487}, "sites": [["Mo", "2d", "1/3", "2/3", 0.0857], ["Mn", "2d", "1/3", "2/3", 0.4287], ["In", "2d", "1/3", "2/3", 0.7399], ["C", "1a", 0, 0, 0], ["C", "1b", 0, 0, 0.5]], "relaxed_in": "r²SCAN", "starting_structure": "a calculated one from the Open Quantum Materials Database"}, "values": {"filled_shells": {"Mo 4d": {"electrons_per_atom": 5.2, "centre_eV": -3.38, "lower_mark_eV": -7.8, "upper_mark_eV": -0.6}, "Mn 3d": {"electrons_per_atom": 5.6, "centre_eV": -2.87, "lower_mark_eV": -5.5, "upper_mark_eV": -1.1}, "In 5s": {"electrons_per_atom": 1.1, "centre_eV": -6.46, "lower_mark_eV": -9.6, "upper_mark_eV": -2.9}, "In 5p": {"electrons_per_atom": 2.2, "centre_eV": -3.98, "lower_mark_eV": -8.4, "upper_mark_eV": -1.4}, "C 2p": {"electrons_per_atom": 3.2, "centre_eV": -5.5, "lower_mark_eV": -6.9, "upper_mark_eV": -3.6}}, "states_at_the_fermi_level_per_eV_per_atom": 0.31, "mean_states_per_eV_per_atom_in_ranges_from_the_fermi_level": {"−1.5 to 0 eV": 0.43, "−0.3 to 0 eV": 0.4, "0 to 0.3 eV": 0.38, "0 to 1.5 eV": 0.74}, "shares_at_the_fermi_level_percent": {"Mo 4d": 49, "Mn 3d": 33, "In 5p": 8, "C 2p": 4, "In 5s": 2, "the rest": 4}, "states_at_the_fermi_level_per_eV_per_atom_of_its_element": {"Mo 4d": 0.61, "Mn 3d": 0.41, "In 5s": 0.022, "In 5p": 0.11, "C 2p": 0.053}}, "ground_state": {"method": "r²SCAN", "program": "our DFT code", "energy_above_hull_meV_per_atom": 75, "magnetic_order": "ferromagnetic", "kind_of_order_is_decided_in_this_method": false}, "notes_on_the_results": {"notes": ["Within 1.5 eV of the Fermi level the density of states, per eV and atom and averaged over about 0.1 eV, is highest (1.08) at +1.15 eV. Within 1.5 eV of the Fermi level it is lowest (0.24) at −0.85 eV.", "The remaining notes are on the crystal's structure and ground state.", "The magnetic order is undecided, since the lowest states are too close to rank with confidence."]}, "run_times": {"this_property": ["Our DFT code, r²SCAN single point with density of states (8 atoms, 507 k-points, 3,125-point k-mesh for the density of states, spin-polarised): 24 s on 16 vCPUs (AMD EPYC)."]}}